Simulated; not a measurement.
{"formula": "MgMnGe2O6", "space_group": "C2/c", "property": "refractive index and optical absorption", "method": {"name": "r²SCAN+U by independent particles, moved to HSE06's gap, without excitons, local fields, phonons or spin–orbit coupling", "program": "dft", "known_error": "We have no test on magnets, and in our tests on 54 other crystals with direct gaps over 1.2 eV, it missed the refractive index measured below the gap by 3% on average."}, "notes": ["In a magnet one shift for all transitions is crude, and those within an ion's own shell, which colour many such crystals, are missing.", "The onsets share the error of HSE06's gap. In our tests on eight chalcogenides of divalent manganese, HSE06 missed the measured gap by 0.3 eV on average, and was about 1 eV too narrow in the one oxide.", "The remaining notes are on the crystal's structure and ground state.", "In our tests on oxides of divalent Mn or Ni, the gap in r²SCAN with a U was mostly too narrow, by up to 1.8 eV.", "r²SCAN+U can choose the wrong magnetic order, or give one to a crystal that really has none."], "caution": "The crystal's structure or ground state is in some doubt; see the notes after the results.", "values": {"refractive_index_at_long_wavelengths": 1.82, "electronic_permittivity": 3.31, "refractive_index_at_589_nm": 1.85, "refractive_index_at_589_nm_by_polarisation": {"at 39° from c": 1.83, "along b": 1.86, "at 49° from a": 1.87}, "birefringence_at_long_wavelengths": 0.032, "birefringence_at_589_nm": 0.033, "abbe_number": 33, "onset_of_direct_absorption_at_1_per_μm_eV": 3.68, "onset_above_band_gap_eV": 0.9, "onset_of_direct_absorption_at_10_per_μm_eV": 5.22, "direct_absorption_at_589_nm_per_μm": 0, "efficiency_of_an_ideal_solar_cell_0.5_μm_thick_by_direct_absorption_percent": 1.3}, "structure": {"cell": {"a": 9.729, "b": 9.165, "c": 5.192, "beta": 100.08}, "sites": [["Mg", "4e", 0, 0.2272, 0.25], ["Mn", "4e", 0, 0.593, 0.25], ["Ge", "8f", 0.1977, 0.0935, 0.786], ["O", "8f", 0.1147, 0.2358, 0.6115], ["O", "8f", 0.1206, 0.4024, 0.1429], ["O", "8f", 0.1407, 0.0688, 0.0974]], "relaxed_in": "r²SCAN+U (U = 1.7 eV on Mn)", "starting_structure": "a calculated one from the Materials Project"}, "ground_state": {"method": "r²SCAN+U", "program": "dft", "energy_above_hull_meV_per_atom": 16, "magnetic_order": "antiferromagnetic"}, "notes_on_the_results": {"notes": ["Every transition is moved up by 0.99 eV, which makes the least direct gap 2.96 eV, as in HSE06. The band gap in HSE06 is 2.78 eV, and without phonons nothing is absorbed between the two.", "The transition across r²SCAN+U's least direct gap, at Γ, is weak: its Kane energy 2|p|²/m is 0.01 eV, as a mean over polarisations. That is summed over the 2 transitions within about 0.03 eV of the lowest. The first transition at that point whose mean Kane energy is 1 eV or more lies 1.41 eV higher.", "Direct absorption that is under 1 per μm, but can still matter in a thick piece, begins at the least direct gap of 2.96 eV.", "Some polarisation reaches 1 per μm at 3.62 eV, and at 3.80 eV all of them do, a spread of 0.18 eV. The first polarisation lies at 11° from c and the last at 21° from a, 90° apart.", "Up to 10 eV, the mean ε₂, smoothed by 0.1 eV, has a peak of 2.7 at 9.1 eV.", "Sunlight (AM1.5G) offers 3.3 mA/cm² above the band gap of 2.78 eV, of which a film 500 nm thick on a mirror, with no reflection at its front, absorbs 0.6 by direct transitions. With only the radiative loss of a perfect absorber with that gap, a film's efficiency would be 1.3%.", "The remaining notes are on the crystal's structure and ground state.", "The crystal lies 16 meV per atom above another structure of this formula, one built by analogy with a form of CaMgGe₂O₆, in space group C2/c too but with its atoms arranged differently."]}, "run_times": {"this_property": ["HSE06 single point with band energies (20 atoms, 36 k-points, bands at 4 k-points, spin-polarised): 53 s on 16 vCPUs (AMD EPYC).", "r²SCAN+U single point with independent-particle optics, 2 runs (20 atoms, 196 k-points, spin-polarised): 89 s (1 k-point for the optics, 38 empty bands) and 24 min (63 empty bands, k·p interpolation between the k-points) on 16 vCPUs (AMD EPYC).", "Together these used 7.0 vCPU-hours."]}}